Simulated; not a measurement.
{"formula": "Rb3AgCu2F9", "space_group": "P-3m1", "property": "effective masses", "method": {"name": "r²SCAN without spin–orbit coupling or phonons, as the bare bands' conductivity masses, averaged over each edge's carriers at 300 K", "program": "The DFT code and BoltzTraP2 26.3.1", "known_error": "Our tests don't cover masses that fail their checks, or that are from a gap under 0.1 eV."}, "notes": ["The remaining notes are on the crystal's structure and ground state.", "r²SCAN can choose the wrong magnetic order, or give one to a crystal that really has none."], "caution": "Some of these results are doubtful; see the notes after them.", "values": {"electron_mass_mₑ": null, "hole_mass_mₑ": null}, "structure": {"cell": {"a": 5.883, "c": 7.288}, "sites": [["Rb", "1a", 0, 0, 0], ["Rb", "2d", "1/3", "2/3", 0.3408], ["Ag", "1b", 0, 0, 0.5], ["Cu", "2d", "1/3", "2/3", 0.8475], ["F", "3e", 0.5, 0, 0], ["F", "6i", 0.1786, 0.8214, 0.6907]], "relaxed_in": "r²SCAN", "starting_structure": "a calculated one from the Alexandria database"}, "ground_state": {"method": "r²SCAN", "program": "dft", "energy_above_hull_meV_per_atom": 18, "magnetic_order": "antiferromagnetic", "kind_of_order_is_decided_in_this_method": false}, "notes_on_the_results": {"notes": ["Carrier masses, by BoltzTraP2 on the DFT code's bands in r²SCAN without spin–orbit coupling, whose gap is 0.06 eV. They are averaged over the carriers in all of a band edge's valleys at 300 K, with one relaxation time, and over magnetic domains. The figures in these notes are only a guide, and aren't given as values.", "Electrons: 0.89 mₑ in the ab plane and 0.56 along c, with a harmonic mean of 0.74. Their density-of-states mass, with all bands and valleys, is 1.95 mₑ. At the edge's own wavevector, the next band of its spin lies 0.35 eV higher. Among the states within 0.1 eV of the edge, that vertical distance falls to about 0.05 eV.", "Holes: 0.50 mₑ in the ab plane and 0.60 along c, with a harmonic mean of 0.53. Their density-of-states mass, with all bands and valleys, is 1.86 mₑ. At the edge's own wavevector, the next band of its spin lies 0.83 eV lower. Among the states within 0.1 eV of the edge, that vertical distance falls to about 0.49 eV.", "The magnetic cell is twice as large as the crystal's primitive cell. That folds the bands, so the next band can be the same one, brought from another wavevector.", "With a gap under 0.1 eV the masses are unsure, since a slight error in the levels could close it, or change a light mass greatly.", "The remaining notes are on the crystal's structure and ground state.", "The magnetic order is undecided, since a last start reached a state below the one that is given, and no other orders were tried there.", "The magnetic order is in doubt, since the runs that ranked the orders may have filled the orbitals differently.", "Relaxed from bonds that are long and short in turn from ion to ion, which the starting structure's symmetry forbids, the crystal reaches a state with opposed spins that lies 33 meV per Cu below the state that is given, with a gap of about 0.3 eV. That shifts atoms by up to 0.23 Å, and the gain includes any tilts or other moves that come with it. So it would distort, and the values are the undistorted crystal's.", "In its magnetic order, a distortion strains the crystal by up to 1.1% and shifts atoms by up to 0.09 Å, which is averaged out in the structure that is given.", "Without a U, the gap in r²SCAN of a compound with moments on an open d shell can be several times too narrow."]}, "run_times": {"this_property": ["r²SCAN single point with band energies, 6 runs (30 atoms, 224 k-points, spin-polarised): from 81 s (bands at 39 k-points) to 3.0 min (bands at 320 k-points) on 16 vCPUs (Intel Xeon), summing to 12 min.", "BoltzTraP2, band interpolation and Boltzmann transport (30 atoms, 8 bands, 805 irreducible k-points): 18 s on 4 vCPUs (AMD EPYC).", "Together these used 3.2 vCPU-hours."]}}